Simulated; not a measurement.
{"formula": "ScZr3Sn2C2", "space_group": "P3m1", "property": "Bader charges", "method": {"name": "r²SCAN, with Bader's analysis of the density", "program": "our DFT code", "known_error": "In our tests on over 100 crystals, our DFT code's and VASP's mean charges of an element differed by 0.01 e in the median, and by about 0.3 e at most, in perchlorates, where our DFT code's match a calculation with all the electrons."}, "notes": ["A Bader charge is not an oxidation state: in a salt it's usually smaller, and in an alloy it also counts how the atoms share the space.", "Our own script averages the atoms' charges, and gives any maximum of the density on a bond between two like atoms of a non-metal or metalloid to those atoms.", "Electrons between the atoms, as in an electride, count as an atom's unless the density has a maximum there.", "The values leave out spin–orbit coupling."], "values": {"mean_charges_e": {"Sc": 1.6, "Zr": 1.62, "Sn": -1.01, "C": -2.23}, "mean_basin_volumes_Å3": {"Sc": 10.9, "Zr": 14.2, "Sn": 29.9, "C": 15.8}}, "structure": {"cell": {"a": 3.377, "c": 14.667}, "sites": [["Sc", "1a", 0, 0, 0], ["Zr", "1a", 0, 0, 0.3337], ["Zr", "1b", "1/3", "2/3", 0.5029], ["Zr", "1b", "1/3", "2/3", 0.833], ["Sn", "1a", 0, 0, 0.6684], ["Sn", "1b", "1/3", "2/3", 0.1674], ["C", "1c", "2/3", "1/3", 0.418], ["C", "1c", "2/3", "1/3", 0.9161]], "relaxed_in": "r²SCAN", "starting_structure": "a calculated one from the Open Quantum Materials Database"}, "ground_state": {"method": "r²SCAN", "program": "our DFT code", "energy_above_hull_meV_per_atom": 24, "magnetic_order": "none"}, "run_times": {"this_property": ["Our DFT code, r²SCAN single point with Bader charges (8 atoms, 900 k-points): 28 s on 4 vCPUs (AMD EPYC)."]}}